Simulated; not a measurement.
{"property": "formation energy and charge levels of a defect in a 2D semiconductor or insulator", "host": "monolayer PtSe₂ (1T)", "formula": "PtSe2", "defect": "La on a site of Pt", "symbol": "La_Pt", "series": ["Atoms on a site of Pt, in monolayer PtSe₂, with what is put in changing", "Monolayers with La on the site of a cation, with the host changing"], "method": "Plane-wave PAW DFT in our DFT code, on a free-standing monolayer that repeats only in its plane, with no symmetry and no vibrations. r²SCAN+rVV10 made 57 rough relaxations in a cell of 36 sites at one k-point, from different sites, remade bonds, random moves and net spins, and from the lowest neutral shapes among 120 relaxations in the learned potential PET-MAD and in another. r²SCAN+rVV10 relaxed the lowest few at each charge in the main cell of 75 sites at Γ, and HSE06, which has no dispersion here, relaxed the lowest few of those, and each charge's shape at the next. r²SCAN+rVV10 also tried HSE06's lowest. rev-vdW-DF2 relaxed only r²SCAN+rVV10's lowest, or failing that HSE06's. Each of these three functionals has its own lattice, which is held. Forces were brought under 0.025 eV/Å. The charges from −2 to +2 were tried. The screened hybrid is a single point on HSE06's structure. It is r²SCAN with a share of exact exchange that follows the sheet's calculated screening, from 6% at short range to 100% at long range. Spin–orbit coupling is only in the values that name it, which are single points with any moment along the normal. Each listed charge's lowest state in the main cell was tested by our DFT code's search for lower electronic states. A charged cell is corrected to a lone defect by our own form of the dielectric-slab correction (after Komsa and others, Phys. Rev. X 4, 031044), with r²SCAN+rVV10's static polarisabilities and the far atoms' potentials.", "lab_check_and_known_error": "This kind missed its lab check for levels, sites and ionisation energies, and passed it for the type of doping. The levels were measured by tunnelling in Mo and W dichalcogenides on substrates, while these sheets are free, and are themselves uncertain by 0.1 to 0.35 eV. With spin–orbit shifts added, HSE06's one-electron levels missed 21 measured depths by 0.30 eV on average (14% of the gap, against a mark of 10%), mostly by being shallower, and ordered 87% of clearly different pairs rightly. Its charge transition levels missed 12 by 0.29 eV (15%), the screened hybrid's by 0.27 (14%), and both ordered only 55% rightly. HSE06 had the measured type of doping in 24 of 26 cases, and the site, shape or spin in 10 of 14, some of them measured on thicker crystals, and two hosts' ionisation energies missed by 3% on average. Before doubtful measurements were set aside those were 25 of 29, 10 of 15 and, for three hosts, 6%. No formation energy was checked against a measurement. In r²SCAN+rVV10, and mostly in Mo and W dichalcogenides, a cell about twice as large moved formation energies and levels by 0.02 eV on average (under 1% of the mean energy or gap), though a shallow carrier's can move by 0.2. In that functional VASP repeated 49 formation energies to 0.02 eV on average (0.7% of their mean size), and 99 levels to under 0.01 eV (0.3% of the gap). In 59 cases from across this kind, a search with three times the starts found an HSE06 state that was over 0.1 eV lower (4% of a typical gap) at 10 of 195 charges, by up to 0.85 eV, though at none in a Mo or W dichalcogenide.", "definitions": "A defect counts as named while its guests stay near their sites and no other atom leaves its own by most of a bond. Other defects of the same atoms, such as swaps, weren't searched in full. Charge transition levels are thermodynamic, between the lowest shapes and spins found at each charge, and include the weakly screened energy of charging a sheet in vacuum. Of the band gaps, only the screened hybrid's and G₀W₀'s have that energy too, so a level just beyond another method's edge (a negative depth) can be inside a free sheet's gap. The screened hybrid's depths can be a few tenths of an eV too large, as its gap is mostly wider than G₀W₀'s and lacks spin–orbit coupling. A substrate or a dielectric would narrow the gap, and make donors and acceptors shallower. A carrier spreads over the cell if its mean weight on the outer half of the atoms is over 60% of that on all. A charge that is only such a carrier isn't counted, and a method that doesn't hold a charge has no value for its levels. A defect that is positive at mid-gap acts as a donor, and one that is negative as an acceptor, while a neutral one may still be a deep trap. There two charges are given where a level lies within 0.1 eV, and a neutral defect's spread carrier counts as given up. The screening length is 2π times the in-plane polarisability. One-electron levels are Kohn–Sham eigenvalues above that method's valence band, aligned by the far atoms with no charge correction. They're among the ten bands on either side of the last filled one, less those that spread over the cell. Without spin or spin–orbit coupling each holds two electrons. HSE06's solid reservoirs have r²SCAN+rVV10's cells, which are scaled to its own minimum unless they hold layers, chains or molecules. In a limit that is rich in one of the host's elements, the monolayer sets the other's, and no further compound is considered. A method in which the monolayer is unstable against its elements has no such limits. Heights count from the bent sheet, and nearest atoms are in Å from the defect's middle, with z along the normal. Moments are Hirshfeld's. A small v is a vacancy.", "notes": ["HSE06 suits metals poorly, so its formation energies that rest on metallic Pt are less sure, though the levels don't rest on that. In HSE06, r²SCAN+rVV10 and rev-vdW-DF2 that metal has a cohesion of about 4.9, 6.1 and 5.9 eV an atom.", "La_Pt(+1) ended with other moments in r²SCAN+rVV10 with spin–orbit coupling than it started with.", "In r²SCAN+rVV10 the level to the charge +2 lies well inside the valence band, and isn't listed.", "At the charge -2, r²SCAN+rVV10 didn't hold a further electron at the defect.", "In HSE06 the charge +1 is stable over less than 0.15 eV, which is within the method's error."], "host_values": {"lattice_constants_Å": {"HSE06": [3.692], "r²SCAN+rVV10": [3.684], "rev-vdW-DF2": [3.719]}, "bonds_in_HSE06_Å": {"Pt–Se": [2.5]}, "band_gap_eV": {"HSE06": 1.98, "screened hybrid": 2.47, "r²SCAN+rVV10": 1.57, "rev-vdW-DF2": 1.3, "r²SCAN+rVV10 with spin–orbit coupling": 1.4, "G₀W₀ from r²SCAN, on HSE06's structure": 2.35}, "valence_band_from_the_vacuum_eV": {"HSE06": -6.13, "screened hybrid": -6.44, "r²SCAN+rVV10": -5.95, "rev-vdW-DF2": -5.86, "r²SCAN+rVV10 with spin–orbit coupling": -5.75}, "static_screening_length_in_r²SCAN+rVV10_Å": 45.9, "formation_energy_eV_per_formula_unit": {"HSE06": -1.55, "r²SCAN+rVV10": -1.06, "rev-vdW-DF2": -0.88}}, "formation_energy_when_neutral_eV": {"from double-hcp La and fcc Pt": {"HSE06": -2.28, "r²SCAN+rVV10": -2.82, "rev-vdW-DF2": -2.65}, "on the two limits": "They are lower bounds, since a guest's own compounds with the host's elements may form first, which can raise them by several eV.", "Pt-rich, with La from double-hcp La": {"HSE06": -2.28, "r²SCAN+rVV10": -2.82, "rev-vdW-DF2": -2.65}, "Se-rich, with La from double-hcp La": {"HSE06": -3.83, "r²SCAN+rVV10": -3.88, "rev-vdW-DF2": -3.53}}, "charge_with_the_Fermi_level_at_mid_gap": {"HSE06": "-1", "screened hybrid": "0 or -1", "r²SCAN+rVV10": "0 or -1", "rev-vdW-DF2": "0"}, "charges_stable_within_the_gap": {"HSE06": [1, 0, -1], "screened hybrid": [1, 0, -1]}, "charge_transition_levels": [{"transition": "(+1/0)", "from_the_vacuum_eV": {"HSE06": -6.0, "screened hybrid": -5.96, "r²SCAN+rVV10": -5.87, "rev-vdW-DF2": -5.84, "r²SCAN+rVV10 with spin–orbit coupling": -5.89}, "above_the_valence_band_eV": {"HSE06": 0.13, "screened hybrid": 0.48, "r²SCAN+rVV10": 0.08, "rev-vdW-DF2": 0.03, "r²SCAN+rVV10 with spin–orbit coupling": -0.14}, "below_the_conduction_band_eV": {"HSE06": 1.85, "screened hybrid": 1.99, "r²SCAN+rVV10": 1.5, "rev-vdW-DF2": 1.28, "r²SCAN+rVV10 with spin–orbit coupling": 1.54}}, {"transition": "(0/-1)", "from_the_vacuum_eV": {"HSE06": -5.25, "screened hybrid": -5.18, "r²SCAN+rVV10": -5.08, "rev-vdW-DF2": -5.02, "r²SCAN+rVV10 with spin–orbit coupling": -5.0}, "above_the_valence_band_eV": {"HSE06": 0.89, "screened hybrid": 1.27, "r²SCAN+rVV10": 0.87, "rev-vdW-DF2": 0.84, "r²SCAN+rVV10 with spin–orbit coupling": 0.75}, "below_the_conduction_band_eV": {"HSE06": 1.09, "screened hybrid": 1.21, "r²SCAN+rVV10": 0.7, "rev-vdW-DF2": 0.47, "r²SCAN+rVV10 with spin–orbit coupling": 0.64}}], "agreement_of_the_methods": "HSE06, r²SCAN+rVV10 and rev-vdW-DF2 agree on the sign of the formation energy from the elements, and span 0.54 eV, or 19% of the largest. HSE06, screened hybrid, r²SCAN+rVV10 and rev-vdW-DF2 disagree on its charge at mid-gap, though a level lies close to there. From the vacuum, the 4 functionals' (+1/0) levels span 0.16 eV, or 8% of HSE06's gap. From the vacuum, the 4 functionals' (0/-1) levels span 0.23 eV, or 12% of HSE06's gap.", "states": [{"charge": 1, "method": "HSE06", "net_spin_μB": 2, "structure": "One La lies on a site of Pt, with 6 Se at 2.95 Å and 6 Pt at 3.71 Å.", "largest_moments_μB": ["Se 0.20", "Se 0.20", "Se 0.20", "Se 0.20", "Se 0.20", "Se 0.20", "La 0.06"], "Bader_charges_e": ["La +1.80"], "one_electron_levels_in_the_gap_eV": {"HSE06": ["0.55 (×2): down, empty, 83% on Se, 14% on Pt"], "r²SCAN+rVV10 with spin–orbit coupling": ["0.05 (×2): filled", "0.18 (×2): empty"]}, "charge_correction_eV": 0.71, "nearest_atoms": ["La 0.00 0.00 0.01", "Se 0.00 -2.51 -1.54", "Se 2.18 1.25 -1.54", "Se -2.18 -1.26 1.55", "Se -2.17 1.26 -1.55", "Se 0.00 2.52 1.55", "Se 2.18 -1.26 1.55", "Pt -1.85 3.21 0.00", "Pt -3.71 0.00 0.00", "Pt 3.71 0.00 0.00", "Pt 1.86 -3.21 0.00", "Pt 1.86 3.21 0.00", "Pt -1.85 -3.21 0.00"], "next_states_found": [{"higher_by_eV": {"HSE06": 0.07}, "net_spin_μB": 0, "structure": "One La lies on a site of Pt, with 6 Se at 2.95 Å and 6 Pt at 3.71 (×5) and 3.72 Å. Its moments are opposed (a broken-symmetry state), so this isn't a true gap between multiplets."}]}, {"charge": 0, "method": "HSE06", "net_spin_μB": 1, "structure": "One La lies on a site of Pt, with 6 Se at 2.95 Å and 6 Pt at 3.70 (×2), 3.73 (×3) and 3.74 Å.", "largest_moments_μB": ["Se 0.16", "Se 0.16", "Se 0.13", "Se 0.13"], "Bader_charges_e": ["La +1.83"], "one_electron_levels_in_the_gap_eV": {"HSE06": ["0.16: up, filled, 86% on Se, 12% on Pt", "0.31: up, filled, 84% on Se, 12% on Pt", "0.38: down, filled, 84% on Se, 13% on Pt", "0.63: down, empty, 83% on Se, 14% on Pt"], "r²SCAN+rVV10 with spin–orbit coupling": ["0.10: filled", "0.23 (×2): filled", "0.35: empty"]}, "nearest_atoms": ["La 0.00 0.00 0.01", "Se 0.00 -2.50 -1.54", "Se -2.17 1.26 -1.55", "Se 2.17 1.26 -1.55", "Se 2.17 -1.25 1.55", "Se 0.00 2.51 1.55", "Se -2.18 -1.25 1.55", "Pt 3.70 0.00 0.00", "Pt -3.70 0.01 0.00", "Pt -1.86 -3.22 0.01", "Pt 1.86 3.23 -0.01", "Pt 1.86 -3.23 0.01", "Pt -1.87 3.24 -0.01"]}, {"charge": -1, "method": "HSE06", "net_spin_μB": 0, "structure": "One La lies on a site of Pt, with 6 Se at 2.95 Å and 6 Pt at 3.73 Å.", "Bader_charges_e": ["La +1.86"], "one_electron_levels_in_the_gap_eV": {"HSE06": ["0.47 (×2): filled, 84% on Se, 13% on Pt"], "r²SCAN+rVV10 with spin–orbit coupling": ["0.34 (×2): filled", "0.47 (×2): filled"]}, "charge_correction_eV": 0.77, "nearest_atoms": ["La 0.00 0.00 0.01", "Se -2.17 1.25 -1.54", "Se 2.16 1.25 -1.54", "Se 0.00 -2.50 -1.55", "Se 2.17 -1.25 1.56", "Se -2.17 -1.25 1.56", "Se 0.00 2.51 1.55", "Pt 1.86 -3.23 0.00", "Pt -1.87 -3.23 0.00", "Pt 3.73 0.00 0.00", "Pt 1.86 3.24 0.00", "Pt -1.87 3.24 0.00", "Pt -3.73 0.00 0.00"]}], "run_times": ["r²SCAN+rVV10 single point in our DFT code (36 atoms): 16 s on 4 vCPUs (AMD EPYC).", "r²SCAN+rVV10 rough relaxations of the search, up to eight in turn, in our DFT code, 13 runs (36 atoms): 38 to 1,904 s each on 4 vCPUs (AMD EPYC, Intel Xeon).", "relaxations with a learned potential, and not DFT (36 atoms): 15 s on one shared H100.", "relaxations with the learned potential PET-MAD, and not DFT (36 atoms): 82 s on 16 vCPUs (Intel Xeon).", "r²SCAN+rVV10 single point in our DFT code, 5 runs (75 atoms): 30 to 100 s each on 16 vCPUs (AMD EPYC).", "r²SCAN+rVV10 relaxation in our DFT code, 7 runs (75 atoms): 44 to 358 s each on 16 vCPUs (AMD EPYC).", "HSE06 single point in our DFT code (75 atoms): 15 s on one H200.", "HSE06 relaxation in our DFT code, 5 runs (75 atoms): 11 to 19 s each on one H200.", "HSE06 relaxation in our DFT code (75 atoms): 16 s on one H100.", "HSE06 search for a lower electronic state in our DFT code (75 atoms): 26 s on one H100.", "r²SCAN+rVV10 search for a lower electronic state in our DFT code, 4 runs (75 atoms): 120 to 1,046 s each on 16 vCPUs (AMD EPYC, Intel Xeon).", "screened hybrid single point in our DFT code (75 atoms): 23 s on one H200.", "screened hybrid single point with a search for a lower electronic state in our DFT code, 3 runs (75 atoms): 39 to 126 s each on one H200.", "rev-vdW-DF2 single point in our DFT code (75 atoms): 21 s on 16 vCPUs (AMD EPYC).", "rev-vdW-DF2 relaxation with a search for a lower electronic state in our DFT code, 3 runs (75 atoms): 55 to 117 s each on 16 vCPUs (AMD EPYC).", "r²SCAN+rVV10 spin–orbit single point in our DFT code (75 atoms): 12 s on one H100.", "r²SCAN+rVV10 spin–orbit single point with a search for a lower electronic state in our DFT code, 3 runs (75 atoms): 18 to 54 s each on one H200.", "HSE06 search for a lower electronic state in our DFT code, 2 runs (75 atoms): 37 to 44 s each on one H200."]}